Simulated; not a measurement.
{"formula": "Y2Sn5", "space_group": "Pmmn", "property": "phonon-limited electrical resistivity", "method": {"name": "Harmonic phonons and their coupling to the electrons by linear response in r²SCAN, without spin–orbit coupling, and then the Boltzmann equation, whose result our own script scales to the converged plasma energy", "program": "dft", "known_error": "In our tests it gave 0.35 to 1.6 times the measured resistivities of 37 compounds, and typically 0.85 times."}, "notes": ["The mesh of phonons stands for a supercell 13 Å wide. The electrons' smearing of 0.4 eV, with which the phonons were calculated, can hide a weak charge-density wave. For the sums over the Fermi surface, the phonons and their coupling were interpolated onto a much denser mesh.", "The resistivity that is given without an axis is the inverse of the conductivity's mean over directions, the mean free path is a mean too, and the plasma energy a root mean square.", "In our tests on 20 superconductors, λ in r²SCAN was typically 1.5 times the value inferred from experiment."], "caution": "Some of these results are doubtful; see the notes after them.", "values": {"resistivity_300K_microohm_cm": 26, "resistivity_by_axis_300K_microohm_cm": {"a": 17, "b": 22, "c": 82}, "resistivity_rise_300K_percent_per_K": 0.35, "resistivity_77K_microohm_cm": 5.0, "resistivity_of_8nm_wire_along_best_of_three_axes_300K_microohm_cm": 31, "current_weighted_mean_free_path_300K_nm": 7.6, "drude_lifetime_300K_fs": 9.1, "electronic_thermal_conductivity_by_wiedemann_franz_300K_W_per_m_K": 29, "plasma_energy_eV": 4.6, "plasma_energy_by_axis_eV": {"a": 5.6, "b": 5.0, "c": 2.5}, "root_mean_square_fermi_speed_1e6_m_per_s": 0.72, "states_of_both_spins_at_fermi_level_per_eV_per_atom": 0.4, "electron_phonon_coupling_lambda": 0.43, "transport_electron_phonon_coupling": 0.46, "phonon_energy_below_which_half_of_the_transport_coupling_lies_meV": 13, "phonon_energy_below_which_half_of_the_resistivity_at_77K_lies_meV": 12}, "structure": {"origin_choice": 2, "cell": {"a": 4.336, "b": 4.423, "c": 19.38}, "sites": [["Y", "2a", 0.25, 0.25, 0.1277], ["Y", "2b", 0.25, 0.75, 0.6977], ["Sn", "2a", 0.25, 0.25, 0.4261], ["Sn", "2a", 0.25, 0.25, 0.5753], ["Sn", "2a", 0.25, 0.25, 0.8409], ["Sn", "2b", 0.25, 0.75, 0.002], ["Sn", "2b", 0.25, 0.75, 0.2628]], "relaxed_in": "r²SCAN", "starting_structure": "a calculated one from the Materials Cloud three-dimensional crystals database, as copied in the data set Massive Atomic Diversity"}, "ground_state": {"method": "r²SCAN", "program": "dft", "energy_above_hull_meV_per_atom": 0, "magnetic_order": "none"}, "notes_on_the_results": {"notes": ["The density of states is averaged over much less than 0.1 eV, and a mean over that range differs from it.", "In μΩ cm, the resistivity is 1207 times the transport coupling, λ_tr, over the square of the plasma energy in eV, times 0.98 for how fully 300 K excites the phonons, and times 0.98 for the rest: the current favours the states that scatter least, and the bands change within kT of the Fermi level. The rise with temperature and the value at 77 K are by Ziman's formula, which at 77 K lay 10 to 80% above the full Boltzmann equation in our tests.", "The wire is a square one along a, the best of three directions at right angles, whose walls scatter every electron diffusely. Wires in other directions may differ: in our two tests on cubic metals, they gave up to 7% more in NiAl, and about twice as much in ReO₃.", "The mean free path isn't scaled to the converged plasma energy, and its convergence with the mesh for the Fermi surface wasn't checked. With an eighth of the points on the mesh for the Fermi surface, the resistivity comes out within 1%, and the wire's differs by under 1%. The full mesh's density of states is within 3% of the converged one. The phonons' own mesh wasn't refined. The phonons were calculated directly at none of the wavevectors that would double the primitive cell, so an instability there could be missed.", "The remaining notes are on the crystal's structure and ground state.", "Learned potentials relaxed some other structures of this formula and put them higher, and DFT didn't calculate them, so one may still be lower."]}, "run_times": {"this_property": ["r²SCAN single point (14 atoms, 30 k-points): 19 s on 4 vCPUs (Intel Xeon).", "r²SCAN single point (14 atoms, 252 k-points): 9 s on 16 vCPUs (Intel Xeon).", "r²SCAN relaxation (14 atoms, 98 k-points, 4 steps): 24 s on 16 vCPUs (Intel Xeon).", "r²SCAN DFPT electron–phonon coupling with its ground state, Boltzmann resistivity and Eliashberg equations (14 atoms, 243 k-points, 9-point q-mesh, 4,608-point fine k- and q-mesh): 2.4 h on 60 vCPUs (Intel Xeon).", "Together these used 145 vCPU-hours."]}}